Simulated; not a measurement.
{"material": "NiAl on H-terminated diamond(111)", "family": "contacts to diamond", "design": {"semiconductor": "diamond", "face": "(111)", "contact": "NiAl", "termination": "H"}, "name": "NiAl on H-terminated diamond(111)", "semiconductor": "diamond", "semiconductor_face": "(111)", "contact": "NiAl", "contact_structure": "CsCl type", "contact_space_group": "Pm-3m", "spin": "none, so any magnetic order is left out", "terminating_element": "H", "segregated_element": null, "method": "Periodic cells of alternating semiconductor and contact, each with two interfaces and its own orientation of the contact, which takes the strain. The learned potential PET-MAD chose each cell's endings and arrangement. Our DFT code then relaxed all but the semiconductor's middle in r²SCAN (PAW, 480 eV). A barrier joins r²SCAN's Fermi level to the bulk's HSE06 band edges through the electrostatic potential in that middle, with spin–orbit coupling in the valence edge. It and the interface energy are means of the cell's two interfaces. The interface energy is against the bulk semiconductor and the strained contact, whose strain energy is the learned potential's, at the chemical potentials given, which are in the middle of any range that is left free, and against the pure element for any added atoms. That with no reservoir has each cell at the potentials that favour it least, of those that the two crystals allow. A relaxation has settled once its forces are under 0.12 eV/Å and the next step promises under 0.03 eV, or once they are under 0.35 eV/Å and two steps have gained under 0.03 eV.", "check_against_measurements": {"summary": "This method failed its comparison with measurements on such contacts. Against published hole barriers of 38 contacts on bare or terminated diamond, it was 0.62 eV off (root mean square), and 0.31 eV too high on average. The difference between two contacts or terminations was 0.66 eV off, which ties with the 0.67 eV of predicting none. Compounds and interface energies are unchecked. That comparison came before terminated faces were made to keep their order, and a rerun of most of those cases was no better. The calculated gap is 5.30 eV, against a measured 5.47 (as quoted by Baumann and Nemanich, Journal of Applied Physics 83, 2072, 1998). So these values are this method's, and aren't known to be a real contact's.", "properties": {}}, "notes": ["every interface is clean and at 0 K; the search lets the outer 3 to 4 Å of each crystal mix, which for a reactive metal can take up most or all of the contact, as that may be only 11 Å thick", "the search is short and can miss the lowest arrangement, and the barriers have no image lowering or band bending", "the k-mesh is shifted to leave out the zone's centre, so states at a band's very edge aren't sampled; a negative barrier means that the Fermi level lies in the band, and its size is rough", "VASP supplied the band edges' small steps from the k-mesh to the true extrema, and the spin–orbit shift", "each face has one terminating atom for each of its outer atoms, and the search favoured arrangements that keep that layer on it under the contact"], "caution": "Some of these results are doubtful; see the notes after them.", "electron_barrier_eV": 4.78, "hole_barrier_eV": 0.52, "hse06_band_gap_eV": 5.3, "interface_energy_J_per_m2": 0.9, "interface_energy_with_no_reservoir_J_per_m2": 1.32, "values_are": "means over the cells", "cells_without_a_result": 0, "barrier_standard_error_eV": 0.1, "barrier_standard_error_is": "from the 0.14 eV by which such a contact's cells usually scatter", "chemical_potentials_against_the_elements_eV": {"C": 0.0, "Ni": -0.68, "Al": -0.68}, "cells": [{"contact_face": "(111)", "contact_strains_percent": [-5.0, -5.0], "area_angstrom2": 38.4, "formula": "C140H14Al24Ni21", "electron_barrier_eV": 4.78, "hole_barrier_eV": 0.52, "interface_energy_J_per_m2": 0.9, "k_mesh": [6, 6, 1], "largest_force_eV_per_angstrom": 0.118, "relaxation_settled": true, "thickest_mixed_layer_angstrom": 0.0, "contact_atoms": 45, "contact_atoms_over_3.6_angstrom_from_the_semiconductors": 45, "structure_from_the_learned_potential": {"lattice_angstrom": [[-1.259, 6.541, 0.0], [-5.035, -4.361, 0.0], [1.466, 3.062, 38.185]], "species": ["Ni", "Ni", "Ni", "Al", "Al", "Al", "Ni", "Ni", "Ni", "Al", "Al", "Al", "H", "H", "H", "H", "H", "H", "H", "C", "C", "C", "C", "C", "C", "C", "C", "C", "C", "C", "C", "C", "C", "C", "C", "C", "C", "C", "C", "C", "C", "C", "C", "C", "C", "C", "C", "C", "C", "C", "C", "C", "C", "C", "C", "C", "C", "C", "C", "C", "C", "C", "C", "C", "C", "C", "C", "C", "C", "C", "C", "C", "C", "C", "C", "C", "C", "C", "C", "C", "C", "C", "C", "C", "C", "C", "C", "C", "C", "C", "C", "C", "C", "C", "C", "C", "C", "C", "C", "C", "C", "C", "C", "C", "C", "C", "C", "C", "C", "C", "C", "C", "C", "C", "C", "C", "C", "C", "C", "C", "C", "C", "C", "C", "C", "C", "C", "C", "C", "C", "C", "C", "C", "C", "C", "C", "C", "C", "C", "C", "C", "C", "C", "C", "C", "C", "C", "C", "C", "C", "C", "C", "C", "C", "C", "C", "C", "C", "C", "H", "H", "H", "H", "H", "H", "H", "Al", "Al", "Al", "Ni", "Ni", "Ni", "Al", "Al", "Al", "Ni", "Ni", "Ni", "Al", "Al", "Al", "Ni", "Ni", "Ni", "Al", "Al", "Al", "Ni", "Ni", "Ni", "Al", "Al", "Al", "Ni", "Ni", "Ni", "Al", "Al", "Al"], "cartesian_positions_angstrom": [[-1.259, 5.694, -16.702], [-3.776, -1.574, -16.699], [-2.516, 2.061, -16.698], [-4.614, 2.787, -15.8], [-2.098, -0.119, -15.799], [-0.837, 3.517, -15.798], [-0.419, 1.336, -15.038], [-2.936, 4.241, -15.036], [-4.192, 0.607, -15.026], [-1.26, 5.7, -14.179], [-3.774, -1.581, -14.171], [-2.514, 2.065, -14.167], [-1.248, 2.18, -11.604], [-3.775, 2.177, -11.604], [-5.033, 0.01, -11.602], [-3.776, -2.181, -11.605], [-2.52, 0.003, -11.608], [-2.519, 4.36, -11.602], [-0.002, 0.003, -11.605], [-1.257, 2.181, -10.501], [-5.036, 0.004, -10.501], [-3.776, 2.18, -10.5], [-2.517, 4.359, -10.5], [-2.52, 0.001, -10.505], [-3.776, -2.179, -10.494], [-0.001, -0.001, -10.498], [-1.261, 0.726, -10.02], [-5.035, -1.449, -10.018], [-5.035, 2.905, -10.017], [-2.515, -1.451, -10.017], [-2.516, 2.905, -10.017], [-3.776, 0.727, -10.015], [-1.26, 5.088, -10.016], [-1.26, 0.73, -8.472], [-2.517, -1.454, -8.47], [-5.037, -1.455, -8.471], [-5.037, 2.908, -8.468], [-2.52, 2.91, -8.47], [-3.777, 0.723, -8.469], [-1.258, 5.089, -8.47], [-5.034, 1.454, -7.956], [-1.259, 3.634, -7.957], [-5.037, -2.907, -7.953], [-2.52, 1.455, -7.957], [-3.778, 3.635, -7.953], [-1.259, -0.724, -7.957], [-3.777, -0.731, -7.955], [-1.262, 3.634, -6.417], [-2.523, 1.456, -6.416], [-5.033, 1.454, -6.416], [-3.779, 3.634, -6.413], [-5.037, -2.908, -6.413], [-1.259, -0.726, -6.416], [-3.778, -0.726, -6.416], [-3.779, -2.179, -5.901], [-1.262, 2.181, -5.906], [-2.519, 4.362, -5.903], [-5.039, -0.001, -5.906], [-2.519, 0.0, -5.907], [-3.779, 2.183, -5.897], [-5.034, -4.362, -5.903], [-3.78, -2.178, -4.361], [-3.777, 2.18, -4.357], [-1.261, 2.18, -4.365], [-5.035, 0.001, -4.366], [-2.518, 4.363, -4.362], [-0.004, 0.0, -4.362], [-2.517, -0.001, -4.367], [-5.039, -1.452, -3.851], [-1.258, 5.087, -3.851], [-3.775, 0.725, -3.851], [-5.038, 2.908, -3.852], [-1.262, 0.728, -3.85], [-2.518, 2.909, -3.851], [-2.519, -1.453, -3.851], [-5.036, -1.454, -2.313], [-1.259, 5.088, -2.313], [-3.777, 0.727, -2.313], [-5.036, 2.907, -2.313], [-1.259, 0.727, -2.313], [-2.518, 2.907, -2.313], [-2.518, -1.454, -2.313], [-3.777, -0.727, -1.799], [-5.036, 1.454, -1.799], [-2.518, 1.454, -1.799], [-3.777, 3.634, -1.799], [-5.036, -2.907, -1.799], [-1.259, 3.634, -1.799], [-1.259, -0.727, -1.799], [-3.777, -0.727, -0.257], [-5.036, 1.454, -0.257], [-2.518, 1.454, -0.257], [-3.777, 3.634, -0.257], [-5.036, -2.907, -0.257], [-1.259, 3.634, -0.257], [-1.259, -0.727, -0.257], [-2.518, 0.0, 0.257], [-3.777, 2.18, 0.257], [-1.259, 2.18, 0.257], [-2.518, 4.361, 0.257], [-3.777, -2.18, 0.257], [-5.036, 0.0, 0.257], [-1.259, 6.541, 0.257], [-2.518, 0.0, 1.799], [-3.777, 2.18, 1.799], [-1.259, 2.18, 1.799], [-2.518, 4.361, 1.799], [-3.777, -2.18, 1.799], [-5.036, 0.0, 1.799], [-1.259, 6.541, 1.799], [-1.259, 0.727, 2.313], [-2.518, 2.907, 2.313], [-5.036, -1.454, 2.313], [-1.259, 5.088, 2.313], [-2.518, -1.454, 2.313], [-3.777, 0.727, 2.313], [-5.036, 2.907, 2.313], [-1.26, 0.724, 3.852], [-2.519, 2.908, 3.852], [-5.036, -1.457, 3.852], [-1.259, 5.083, 3.852], [-2.516, -1.454, 3.852], [-3.777, 0.726, 3.85], [-5.037, 2.904, 3.852], [-2.518, 1.453, 4.363], [-1.257, -0.729, 4.366], [-5.037, 1.45, 4.365], [-1.259, 3.631, 4.366], [-3.776, -0.728, 4.364], [-3.779, 3.633, 4.366], [-5.037, -2.91, 4.367], [-2.52, 1.45, 5.906], [-3.776, -0.729, 5.907], [-3.778, 3.633, 5.908], [-5.037, 1.449, 5.908], [-1.26, -0.73, 5.908], [-1.261, 3.631, 5.908], [-5.037, -2.912, 5.91], [-1.261, 2.178, 6.419], [-3.779, 2.178, 6.422], [-5.037, -0.005, 6.422], [-2.519, 4.358, 6.424], [-2.518, -0.003, 6.423], [-3.778, -2.182, 6.423], [-5.037, -4.366, 6.424], [-1.26, 2.174, 7.964], [-3.778, 2.174, 7.967], [-2.518, 4.356, 7.968], [-5.038, -0.005, 7.968], [-2.519, -0.007, 7.969], [-3.776, -2.187, 7.97], [-5.036, -4.367, 7.969], [-5.038, -1.46, 8.447], [-2.519, 2.9, 8.45], [-3.778, 0.72, 8.452], [-1.26, 0.722, 8.451], [-5.036, 2.9, 8.45], [-2.518, -1.46, 8.454], [-1.26, 5.082, 8.455], [-2.527, 2.898, 9.551], [-3.775, 0.712, 9.553], [-1.259, 0.725, 9.552], [-5.038, -1.461, 9.556], [-5.043, 2.889, 9.554], [-2.514, -1.46, 9.56], [-1.26, 5.08, 9.557], [-0.628, 2.944, 12.161], [-1.9, -0.695, 12.168], [-4.414, 2.222, 12.169], [-0.217, 0.763, 13.029], [-2.73, 3.67, 13.031], [-3.992, 0.038, 13.031], [-2.312, 1.49, 13.795], [-1.053, 5.124, 13.797], [-3.571, -2.145, 13.799], [-0.634, 2.942, 14.695], [-1.891, -0.691, 14.697], [-4.409, 2.214, 14.698], [-2.731, 3.669, 15.544], [-0.213, 0.762, 15.543], [-3.99, 0.035, 15.544], [-1.052, 5.122, 16.393], [-3.569, -2.146, 16.392], [-2.31, 1.488, 16.392], [-4.408, 2.215, 17.244], [-1.891, -0.692, 17.244], [-0.632, 2.942, 17.244], [-2.729, 3.668, 18.092], [-0.212, 0.761, 18.091], [-3.988, 0.034, 18.091], [-1.051, 5.123, 18.941], [-3.569, -2.146, 18.94], [-2.31, 1.488, 18.94], [-4.407, 2.216, 19.791], [-1.89, -0.693, 19.791], [-0.632, 2.942, 19.791], [-2.729, 3.669, 20.642], [-0.212, 0.762, 20.639], [-3.988, 0.035, 20.639]]}, "structure_relaxed_in_r2scan": {"lattice_angstrom": [[-1.259, 6.541, 0.0], [-5.035, -4.361, 0.0], [1.472, 3.066, 38.714]], "species": ["Ni", "Ni", "Ni", "Al", "Al", "Al", "Ni", "Ni", "Ni", "Al", "Al", "Al", "H", "H", "H", "H", "H", "H", "H", "C", "C", "C", "C", "C", "C", "C", "C", "C", "C", "C", "C", "C", "C", "C", "C", "C", "C", "C", "C", "C", "C", "C", "C", "C", "C", "C", "C", "C", "C", "C", "C", "C", "C", "C", "C", "C", "C", "C", "C", "C", "C", "C", "C", "C", "C", "C", "C", "C", "C", "C", "C", "C", "C", "C", "C", "C", "C", "C", "C", "C", "C", "C", "C", "C", "C", "C", "C", "C", "C", "C", "C", "C", "C", "C", "C", "C", "C", "C", "C", "C", "C", "C", "C", "C", "C", "C", "C", "C", "C", "C", "C", "C", "C", "C", "C", "C", "C", "C", "C", "C", "C", "C", "C", "C", "C", "C", "C", "C", "C", "C", "C", "C", "C", "C", "C", "C", "C", "C", "C", "C", "C", "C", "C", "C", "C", "C", "C", "C", "C", "C", "C", "C", "C", "C", "C", "C", "C", "C", "C", "H", "H", "H", "H", "H", "H", "H", "Al", "Al", "Al", "Ni", "Ni", "Ni", "Al", "Al", "Al", "Ni", "Ni", "Ni", "Al", "Al", "Al", "Ni", "Ni", "Ni", "Al", "Al", "Al", "Ni", "Ni", "Ni", "Al", "Al", "Al", "Ni", "Ni", "Ni", "Al", "Al", "Al"], "cartesian_positions_angstrom": [[-1.254, 5.682, -17.015], [-3.772, -1.586, -17.015], [-2.513, 2.048, -17.015], [-4.614, 2.776, -16.141], [-2.096, -0.132, -16.142], [-0.838, 3.502, -16.142], [-0.424, 1.324, -15.398], [-2.942, 4.231, -15.396], [-4.201, 0.597, -15.398], [-1.254, 5.683, -14.464], [-3.772, -1.586, -14.463], [-2.513, 2.047, -14.464], [-1.258, 2.179, -11.612], [-3.778, 2.18, -11.613], [-5.038, 0.001, -11.612], [-3.777, -2.182, -11.611], [-2.52, 0.002, -11.614], [-2.522, 4.361, -11.614], [0.0, 0.002, -11.614], [-1.261, 2.179, -10.509], [-5.04, 0.001, -10.509], [-3.776, 2.181, -10.509], [-2.52, 4.362, -10.512], [-2.519, 0.002, -10.511], [-3.778, -2.18, -10.505], [-0.0, -0.002, -10.509], [-1.259, 0.725, -10.023], [-5.038, -1.453, -10.024], [-5.036, 2.906, -10.024], [-2.519, -1.451, -10.023], [-2.518, 2.908, -10.024], [-3.779, 0.727, -10.025], [-1.262, 5.088, -10.022], [-1.26, 0.727, -8.475], [-2.52, -1.455, -8.474], [-5.036, -1.453, -8.475], [-5.036, 2.908, -8.475], [-2.518, 2.906, -8.476], [-3.778, 0.728, -8.475], [-1.26, 5.088, -8.475], [-5.037, 1.454, -7.962], [-1.26, 3.634, -7.964], [-5.036, -2.907, -7.963], [-2.519, 1.453, -7.961], [-3.776, 3.633, -7.962], [-1.26, -0.727, -7.964], [-3.777, -0.725, -7.963], [-1.258, 3.635, -6.422], [-2.519, 1.454, -6.42], [-5.036, 1.454, -6.42], [-3.778, 3.634, -6.42], [-5.037, -2.907, -6.422], [-1.26, -0.726, -6.423], [-3.777, -0.729, -6.422], [-3.778, -2.182, -5.908], [-1.26, 2.182, -5.908], [-2.518, 4.36, -5.908], [-5.034, -0.0, -5.909], [-2.519, -0.001, -5.911], [-3.777, 2.181, -5.908], [-5.037, -4.36, -5.908], [-3.778, -2.18, -4.367], [-3.777, 2.18, -4.367], [-1.26, 2.181, -4.367], [-5.035, 0.001, -4.368], [-2.519, 4.361, -4.366], [-0.001, -0.002, -4.366], [-2.516, -0.0, -4.37], [-5.036, -1.453, -3.854], [-1.259, 5.086, -3.854], [-3.774, 0.726, -3.855], [-5.036, 2.907, -3.854], [-1.259, 0.727, -3.854], [-2.519, 2.908, -3.854], [-2.519, -1.453, -3.855], [-5.036, -1.454, -2.313], [-1.259, 5.088, -2.313], [-3.777, 0.727, -2.313], [-5.036, 2.907, -2.313], [-1.259, 0.727, -2.313], [-2.518, 2.907, -2.313], [-2.518, -1.454, -2.313], [-3.777, -0.727, -1.799], [-5.036, 1.454, -1.799], [-2.518, 1.454, -1.799], [-3.777, 3.634, -1.799], [-5.036, -2.907, -1.799], [-1.259, 3.634, -1.799], [-1.259, -0.727, -1.799], [-3.777, -0.727, -0.257], [-5.036, 1.454, -0.257], [-2.518, 1.454, -0.257], [-3.777, 3.634, -0.257], [-5.036, -2.907, -0.257], [-1.259, 3.634, -0.257], [-1.259, -0.727, -0.257], [-2.518, 0.0, 0.257], [-3.777, 2.18, 0.257], [-1.259, 2.18, 0.257], [-2.518, 4.361, 0.257], [-3.777, -2.18, 0.257], [-5.036, 0.0, 0.257], [-1.259, 6.541, 0.257], [-2.518, 0.0, 1.799], [-3.777, 2.18, 1.799], [-1.259, 2.18, 1.799], [-2.518, 4.361, 1.799], [-3.777, -2.18, 1.799], [-5.036, 0.0, 1.799], [-1.259, 6.541, 1.799], [-1.259, 0.727, 2.313], [-2.518, 2.907, 2.313], [-5.036, -1.454, 2.313], [-1.259, 5.088, 2.313], [-2.518, -1.454, 2.313], [-3.777, 0.727, 2.313], [-5.036, 2.907, 2.313], [-1.26, 0.726, 3.853], [-2.519, 2.907, 3.853], [-5.035, -1.455, 3.852], [-1.258, 5.086, 3.853], [-2.518, -1.454, 3.852], [-3.776, 0.726, 3.853], [-5.036, 2.906, 3.852], [-2.517, 1.453, 4.366], [-1.258, -0.728, 4.365], [-5.035, 1.452, 4.365], [-1.259, 3.633, 4.364], [-3.777, -0.728, 4.366], [-3.777, 3.634, 4.365], [-5.036, -2.908, 4.365], [-2.519, 1.454, 5.908], [-3.775, -0.728, 5.907], [-3.774, 3.633, 5.906], [-5.036, 1.452, 5.906], [-1.258, -0.727, 5.906], [-1.258, 3.634, 5.905], [-5.037, -2.908, 5.906], [-1.26, 2.18, 6.418], [-3.778, 2.18, 6.418], [-5.034, -0.002, 6.418], [-2.516, 4.36, 6.419], [-2.516, -0.0, 6.418], [-3.776, -2.183, 6.417], [-5.035, -4.362, 6.418], [-1.259, 2.179, 7.965], [-3.776, 2.178, 7.966], [-2.517, 4.359, 7.966], [-5.033, -0.001, 7.966], [-2.517, -0.002, 7.965], [-3.776, -2.182, 7.966], [-5.035, -4.363, 7.966], [-5.035, -1.455, 8.45], [-2.516, 2.906, 8.452], [-3.775, 0.725, 8.453], [-1.258, 0.725, 8.452], [-5.035, 2.905, 8.45], [-2.517, -1.455, 8.45], [-1.258, 5.085, 8.453], [-2.516, 2.907, 9.555], [-3.775, 0.722, 9.555], [-1.256, 0.728, 9.555], [-5.033, -1.456, 9.556], [-5.037, 2.908, 9.555], [-2.518, -1.459, 9.554], [-1.257, 5.085, 9.556], [-0.643, 2.944, 12.256], [-1.9, -0.69, 12.268], [-4.424, 2.217, 12.256], [-0.215, 0.76, 13.189], [-2.733, 3.665, 13.186], [-3.992, 0.034, 13.187], [-2.32, 1.488, 13.928], [-1.061, 5.122, 13.928], [-3.578, -2.145, 13.927], [-0.644, 2.942, 14.802], [-1.903, -0.691, 14.806], [-4.42, 2.216, 14.803], [-2.738, 3.668, 15.686], [-0.221, 0.761, 15.687], [-3.998, 0.034, 15.687], [-1.07, 5.125, 16.555], [-3.588, -2.143, 16.554], [-2.329, 1.491, 16.555], [-4.416, 2.214, 17.382], [-1.898, -0.694, 17.384], [-0.639, 2.94, 17.382], [-2.73, 3.664, 18.248], [-0.213, 0.758, 18.248], [-3.99, 0.031, 18.248], [-1.046, 5.116, 19.113], [-3.563, -2.152, 19.113], [-2.304, 1.482, 19.113], [-4.391, 2.205, 19.94], [-1.873, -0.702, 19.94], [-0.614, 2.932, 19.94], [-2.722, 3.662, 20.811], [-0.205, 0.755, 20.812], [-3.981, 0.028, 20.811]]}}, {"contact_face": "(111)", "contact_strains_percent": [-5.0, -5.0], "area_angstrom2": 38.4, "formula": "C140H14Al24Ni21", "electron_barrier_eV": 4.77, "hole_barrier_eV": 0.52, "interface_energy_J_per_m2": 0.9, "k_mesh": [6, 6, 1], "largest_force_eV_per_angstrom": 0.103, "relaxation_settled": true, "thickest_mixed_layer_angstrom": 0.0, "contact_atoms": 45, "contact_atoms_over_3.6_angstrom_from_the_semiconductors": 45, "structure_from_the_learned_potential": {"lattice_angstrom": [[-1.259, 6.541, 0.0], [-5.035, -4.361, 0.0], [1.243, -0.767, 38.291]], "species": ["Ni", "Ni", "Ni", "Al", "Al", "Al", "Ni", "Ni", "Ni", "Al", "Al", "Al", "H", "H", "H", "H", "H", "H", "H", "C", "C", "C", "C", "C", "C", "C", "C", "C", "C", "C", "C", "C", "C", "C", "C", "C", "C", "C", "C", "C", "C", "C", "C", "C", "C", "C", "C", "C", "C", "C", "C", "C", "C", "C", "C", "C", "C", "C", "C", "C", "C", "C", "C", "C", "C", "C", "C", "C", "C", "C", "C", "C", "C", "C", "C", "C", "C", "C", "C", "C", "C", "C", "C", "C", "C", "C", "C", "C", "C", "C", "C", "C", "C", "C", "C", "C", "C", "C", "C", "C", "C", "C", "C", "C", "C", "C", "C", "C", "C", "C", "C", "C", "C", "C", "C", "C", "C", "C", "C", "C", "C", "C", "C", "C", "C", "C", "C", "C", "C", "C", "C", "C", "C", "C", "C", "C", "C", "C", "C", "C", "C", "C", "C", "C", "C", "C", "C", "C", "C", "C", "C", "C", "C", "C", "C", "C", "C", "C", "C", "H", "H", "H", "H", "H", "H", "H", "Al", "Al", "Al", "Ni", "Ni", "Ni", "Al", "Al", "Al", "Ni", "Ni", "Ni", "Al", "Al", "Al", "Ni", "Ni", "Ni", "Al", "Al", "Al", "Ni", "Ni", "Ni", "Al", "Al", "Al", "Ni", "Ni", "Ni", "Al", "Al", "Al"], "cartesian_positions_angstrom": [[-5.445, -0.711, -16.786], [-1.668, 0.014, -16.786], [-4.184, 2.923, -16.786], [-5.865, 1.473, -15.887], [-2.085, 2.196, -15.887], [-3.349, -1.438, -15.887], [-2.508, 4.378, -15.129], [-3.766, 0.744, -15.123], [-5.025, -2.89, -15.108], [-5.447, -0.703, -14.26], [-1.673, 0.013, -14.261], [-4.18, 2.922, -14.26], [-3.777, 2.182, -11.61], [-2.518, 0.003, -11.609], [-2.521, 4.36, -11.61], [-1.253, 6.542, -11.605], [-3.779, -2.182, -11.607], [-5.037, -0.001, -11.611], [-1.258, 2.178, -11.606], [-3.777, 2.182, -10.503], [-1.257, 6.54, -10.504], [-2.517, -0.001, -10.503], [-2.519, 4.361, -10.508], [-1.26, 2.179, -10.504], [-3.78, -2.181, -10.504], [-5.038, -0.001, -10.504], [-5.035, 2.908, -10.02], [-5.037, -1.454, -10.02], [-2.518, 2.908, -10.018], [-3.777, 0.727, -10.022], [-1.257, 0.725, -10.02], [-2.519, -1.456, -10.02], [-1.26, 5.086, -10.02], [-5.036, 2.908, -8.474], [-2.517, 2.908, -8.473], [-5.038, -1.454, -8.475], [-1.262, 5.087, -8.475], [-2.521, -1.455, -8.476], [-1.259, 0.728, -8.476], [-3.777, 0.728, -8.476], [-1.258, 3.635, -7.96], [-5.036, -2.906, -7.961], [-3.779, -0.727, -7.961], [-2.518, 1.454, -7.962], [-5.038, 1.453, -7.964], [-3.778, 3.634, -7.964], [-1.263, -0.727, -7.961], [-1.259, 3.632, -6.42], [-3.779, -0.728, -6.42], [-2.518, 1.451, -6.421], [-5.037, -2.907, -6.419], [-3.778, 3.632, -6.422], [-5.037, 1.453, -6.421], [-1.26, -0.728, -6.418], [-3.777, 2.179, -5.909], [-2.52, -0.002, -5.906], [-1.26, 2.179, -5.909], [-3.777, -2.181, -5.908], [-2.518, 4.359, -5.909], [-1.26, 6.541, -5.908], [-5.036, -0.0, -5.907], [-2.519, 0.001, -4.367], [-3.776, 2.18, -4.368], [-0.0, 0.001, -4.369], [-2.517, 4.363, -4.369], [-5.035, 0.002, -4.368], [-3.776, -2.179, -4.369], [-1.258, 2.182, -4.37], [-5.035, -1.451, -3.853], [-1.258, 5.089, -3.853], [-3.777, 0.727, -3.854], [-5.035, 2.908, -3.855], [-1.26, 0.727, -3.855], [-2.517, 2.909, -3.855], [-2.517, -1.453, -3.853], [-5.036, -1.454, -2.313], [-1.259, 5.088, -2.313], [-3.777, 0.727, -2.313], [-5.036, 2.907, -2.313], [-1.259, 0.727, -2.313], [-2.518, 2.907, -2.313], [-2.518, -1.454, -2.313], [-3.777, -0.727, -1.799], [-5.036, 1.454, -1.799], [-2.518, 1.454, -1.799], [-3.777, 3.634, -1.799], [-5.036, -2.907, -1.799], [-1.259, 3.634, -1.799], [-1.259, -0.727, -1.799], [-3.777, -0.727, -0.257], [-5.036, 1.454, -0.257], [-2.518, 1.454, -0.257], [-3.777, 3.634, -0.257], [-5.036, -2.907, -0.257], [-1.259, 3.634, -0.257], [-1.259, -0.727, -0.257], [-2.518, 0.0, 0.257], [-3.777, 2.18, 0.257], [-1.259, 2.18, 0.257], [-2.518, 4.361, 0.257], [-3.777, -2.18, 0.257], [-5.036, 0.0, 0.257], [-1.259, 6.541, 0.257], [-2.518, 0.0, 1.799], [-3.777, 2.18, 1.799], [-1.259, 2.18, 1.799], [-2.518, 4.361, 1.799], [-3.777, -2.18, 1.799], [-5.036, 0.0, 1.799], [-1.259, 6.541, 1.799], [-1.259, 0.727, 2.313], [-2.518, 2.907, 2.313], [-5.036, -1.454, 2.313], [-1.259, 5.088, 2.313], [-2.518, -1.454, 2.313], [-3.777, 0.727, 2.313], [-5.036, 2.907, 2.313], [-1.258, 0.728, 3.853], [-2.516, 2.91, 3.853], [-5.035, -1.451, 3.854], [-1.259, 5.09, 3.855], [-2.516, -1.452, 3.854], [-3.777, 0.728, 3.854], [-5.035, 2.91, 3.854], [-5.035, -2.905, 4.366], [-3.774, 3.636, 4.365], [-2.516, 1.456, 4.363], [-5.035, 1.457, 4.366], [-1.257, 3.636, 4.366], [-3.776, -0.726, 4.364], [-1.258, -0.724, 4.366], [-3.775, -0.724, 5.906], [-5.035, 1.457, 5.906], [-5.036, -2.905, 5.907], [-3.776, 3.636, 5.907], [-1.259, -0.724, 5.907], [-2.517, 1.457, 5.904], [-1.258, 3.636, 5.906], [-3.778, -2.178, 6.419], [-2.518, 0.004, 6.421], [-6.294, 2.184, 6.42], [-3.776, 2.182, 6.42], [-2.516, 4.363, 6.422], [-5.034, 0.004, 6.419], [-1.258, 2.183, 6.42], [-3.776, -2.175, 7.966], [-1.255, 6.548, 7.967], [-2.516, 4.366, 7.968], [-1.257, 2.187, 7.966], [-3.773, 2.187, 7.966], [-2.516, 0.007, 7.97], [-5.033, 0.005, 7.966], [-2.517, -1.449, 8.445], [-1.255, 0.734, 8.447], [-5.034, -1.448, 8.448], [-1.256, 5.094, 8.449], [-5.032, 2.913, 8.45], [-2.515, 2.912, 8.451], [-3.776, 0.733, 8.45], [-2.519, -1.448, 9.55], [-5.03, -1.449, 9.55], [-1.255, 0.732, 9.552], [-5.035, 2.914, 9.551], [-1.257, 5.097, 9.551], [-2.51, 2.916, 9.553], [-3.776, 0.737, 9.556], [-4.616, 0.708, 12.185], [-0.844, 1.423, 12.185], [-3.367, 4.339, 12.186], [-1.263, 3.611, 13.041], [-2.522, -0.024, 13.055], [-5.04, 2.884, 13.06], [-4.203, -1.476, 13.817], [-2.94, 2.159, 13.818], [-1.683, 5.789, 13.818], [-4.62, 0.704, 14.718], [-0.843, 1.429, 14.718], [-3.363, 4.337, 14.718], [-1.264, 3.61, 15.561], [-2.522, -0.024, 15.564], [-5.04, 2.884, 15.566], [-4.202, -1.476, 16.413], [-1.683, 5.79, 16.413], [-2.94, 2.158, 16.413], [-3.362, 4.337, 17.264], [-4.621, 0.704, 17.264], [-0.844, 1.429, 17.264], [-1.263, 3.61, 18.111], [-2.522, -0.024, 18.112], [-5.04, 2.884, 18.113], [-4.202, -1.477, 18.96], [-1.684, 5.79, 18.96], [-2.942, 2.157, 18.96], [-3.364, 4.337, 19.811], [-4.621, 0.705, 19.811], [-0.844, 1.429, 19.811], [-1.265, 3.61, 20.657], [-2.524, -0.024, 20.659], [-5.041, 2.883, 20.663]]}, "structure_relaxed_in_r2scan": {"lattice_angstrom": [[-1.259, 6.541, 0.0], [-5.035, -4.361, 0.0], [1.244, -0.776, 38.652]], "species": ["Ni", "Ni", "Ni", "Al", "Al", "Al", "Ni", "Ni", "Ni", "Al", "Al", "Al", "H", "H", "H", "H", "H", "H", "H", "C", "C", "C", "C", "C", "C", "C", "C", "C", "C", "C", "C", "C", "C", "C", "C", "C", "C", "C", "C", "C", "C", "C", "C", "C", "C", "C", "C", "C", "C", "C", "C", "C", "C", "C", "C", "C", "C", "C", "C", "C", "C", "C", "C", "C", "C", "C", "C", "C", "C", "C", "C", "C", "C", "C", "C", "C", "C", "C", "C", "C", "C", "C", "C", "C", "C", "C", "C", "C", "C", "C", "C", "C", "C", "C", "C", "C", "C", "C", "C", "C", "C", "C", "C", "C", "C", "C", "C", "C", "C", "C", "C", "C", "C", "C", "C", "C", "C", "C", "C", "C", "C", "C", "C", "C", "C", "C", "C", "C", "C", "C", "C", "C", "C", "C", "C", "C", "C", "C", "C", "C", "C", "C", "C", "C", "C", "C", "C", "C", "C", "C", "C", "C", "C", "C", "C", "C", "C", "C", "C", "H", "H", "H", "H", "H", "H", "H", "Al", "Al", "Al", "Ni", "Ni", "Ni", "Al", "Al", "Al", "Ni", "Ni", "Ni", "Al", "Al", "Al", "Ni", "Ni", "Ni", "Al", "Al", "Al", "Ni", "Ni", "Ni", "Al", "Al", "Al", "Ni", "Ni", "Ni", "Al", "Al", "Al"], "cartesian_positions_angstrom": [[-5.459, -0.695, -16.98], [-1.683, 0.032, -16.98], [-4.2, 2.939, -16.98], [-5.877, 1.485, -16.106], [-2.099, 2.211, -16.106], [-3.358, -1.423, -16.106], [-2.513, 4.389, -15.362], [-3.772, 0.756, -15.366], [-5.03, -2.878, -15.361], [-5.458, -0.693, -14.427], [-1.685, 0.032, -14.426], [-4.2, 2.938, -14.427], [-3.78, 2.18, -11.611], [-2.525, 0.007, -11.616], [-2.526, 4.359, -11.613], [-1.258, 6.538, -11.615], [-3.774, -2.177, -11.614], [-5.04, 0.003, -11.612], [-1.256, 2.18, -11.614], [-3.778, 2.18, -10.506], [-1.26, 6.542, -10.512], [-2.519, 0.001, -10.51], [-2.519, 4.361, -10.511], [-1.26, 2.181, -10.51], [-3.779, -2.18, -10.51], [-5.037, 0.001, -10.506], [-5.035, 2.907, -10.023], [-5.037, -1.452, -10.022], [-2.519, 2.908, -10.023], [-3.777, 0.727, -10.022], [-1.26, 0.726, -10.023], [-2.518, -1.453, -10.024], [-1.26, 5.088, -10.023], [-5.035, 2.909, -8.474], [-2.516, 2.909, -8.476], [-5.035, -1.452, -8.475], [-1.26, 5.089, -8.476], [-2.519, -1.454, -8.476], [-1.26, 0.728, -8.476], [-3.777, 0.728, -8.475], [-1.258, 3.635, -7.962], [-5.036, -2.906, -7.963], [-3.776, -0.726, -7.962], [-2.517, 1.455, -7.964], [-5.036, 1.454, -7.964], [-3.775, 3.634, -7.963], [-1.26, -0.725, -7.963], [-1.258, 3.635, -6.42], [-3.776, -0.727, -6.42], [-2.518, 1.453, -6.421], [-5.035, -2.907, -6.421], [-3.776, 3.635, -6.421], [-5.038, 1.455, -6.422], [-1.26, -0.726, -6.42], [-3.777, 2.18, -5.909], [-2.518, -0.001, -5.905], [-1.258, 2.181, -5.907], [-3.776, -2.181, -5.907], [-2.517, 4.362, -5.907], [-1.26, 6.542, -5.908], [-5.034, 0.001, -5.907], [-2.518, 0.001, -4.366], [-3.778, 2.18, -4.369], [-0.001, -0.001, -4.368], [-2.518, 4.359, -4.367], [-5.036, -0.0, -4.368], [-3.777, -2.181, -4.368], [-1.258, 2.18, -4.366], [-5.034, -1.453, -3.853], [-1.259, 5.087, -3.854], [-3.777, 0.726, -3.854], [-5.036, 2.906, -3.854], [-1.258, 0.727, -3.853], [-2.518, 2.905, -3.853], [-2.518, -1.454, -3.854], [-5.036, -1.454, -2.313], [-1.259, 5.088, -2.313], [-3.777, 0.727, -2.313], [-5.036, 2.907, -2.313], [-1.259, 0.727, -2.313], [-2.518, 2.907, -2.313], [-2.518, -1.454, -2.313], [-3.777, -0.727, -1.799], [-5.036, 1.454, -1.799], [-2.518, 1.454, -1.799], [-3.777, 3.634, -1.799], [-5.036, -2.907, -1.799], [-1.259, 3.634, -1.799], [-1.259, -0.727, -1.799], [-3.777, -0.727, -0.257], [-5.036, 1.454, -0.257], [-2.518, 1.454, -0.257], [-3.777, 3.634, -0.257], [-5.036, -2.907, -0.257], [-1.259, 3.634, -0.257], [-1.259, -0.727, -0.257], [-2.518, 0.0, 0.257], [-3.777, 2.18, 0.257], [-1.259, 2.18, 0.257], [-2.518, 4.361, 0.257], [-3.777, -2.18, 0.257], [-5.036, 0.0, 0.257], [-1.259, 6.541, 0.257], [-2.518, 0.0, 1.799], [-3.777, 2.18, 1.799], [-1.259, 2.18, 1.799], [-2.518, 4.361, 1.799], [-3.777, -2.18, 1.799], [-5.036, 0.0, 1.799], [-1.259, 6.541, 1.799], [-1.259, 0.727, 2.313], [-2.518, 2.907, 2.313], [-5.036, -1.454, 2.313], [-1.259, 5.088, 2.313], [-2.518, -1.454, 2.313], [-3.777, 0.727, 2.313], [-5.036, 2.907, 2.313], [-1.259, 0.728, 3.854], [-2.516, 2.909, 3.853], [-5.036, -1.452, 3.853], [-1.259, 5.09, 3.853], [-2.517, -1.452, 3.854], [-3.776, 0.728, 3.854], [-5.035, 2.91, 3.854], [-5.035, -2.906, 4.367], [-3.775, 3.634, 4.367], [-2.517, 1.455, 4.367], [-5.035, 1.455, 4.367], [-1.258, 3.636, 4.366], [-3.776, -0.726, 4.366], [-1.258, -0.726, 4.368], [-3.777, -0.724, 5.907], [-5.035, 1.456, 5.908], [-5.038, -2.904, 5.908], [-3.777, 3.637, 5.908], [-1.259, -0.725, 5.908], [-2.518, 1.458, 5.907], [-1.258, 3.637, 5.907], [-3.778, -2.178, 6.419], [-2.518, 0.004, 6.419], [-6.294, 2.182, 6.419], [-3.776, 2.183, 6.42], [-2.517, 4.362, 6.42], [-5.035, 0.002, 6.421], [-1.259, 2.184, 6.422], [-3.777, -2.179, 7.968], [-1.257, 6.542, 7.967], [-2.517, 4.362, 7.968], [-1.257, 2.182, 7.97], [-3.777, 2.182, 7.968], [-2.516, 0.003, 7.968], [-5.035, 0.003, 7.969], [-2.517, -1.453, 8.451], [-1.256, 0.729, 8.454], [-5.034, -1.451, 8.456], [-1.259, 5.089, 8.455], [-5.034, 2.909, 8.455], [-2.517, 2.908, 8.455], [-3.776, 0.729, 8.452], [-2.519, -1.452, 9.557], [-5.031, -1.456, 9.559], [-1.261, 0.728, 9.56], [-5.035, 2.902, 9.556], [-1.256, 5.09, 9.558], [-2.515, 2.91, 9.558], [-3.778, 0.729, 9.559], [-4.61, 0.701, 12.228], [-0.836, 1.427, 12.228], [-3.353, 4.337, 12.228], [-1.264, 3.612, 13.156], [-2.523, -0.022, 13.16], [-5.04, 2.885, 13.156], [-4.196, -1.478, 13.898], [-2.936, 2.156, 13.898], [-1.677, 5.79, 13.898], [-4.612, 0.701, 14.774], [-0.836, 1.428, 14.774], [-3.353, 4.336, 14.774], [-1.258, 3.61, 15.657], [-2.517, -0.024, 15.659], [-5.035, 2.883, 15.658], [-4.186, -1.481, 16.527], [-1.668, 5.787, 16.527], [-2.927, 2.154, 16.527], [-3.358, 4.337, 17.354], [-4.617, 0.703, 17.354], [-0.84, 1.43, 17.354], [-1.266, 3.613, 18.219], [-2.525, -0.021, 18.22], [-5.043, 2.886, 18.219], [-4.21, -1.473, 19.086], [-1.693, 5.796, 19.085], [-2.952, 2.162, 19.086], [-3.382, 4.345, 19.912], [-4.642, 0.712, 19.912], [-0.864, 1.439, 19.912], [-1.275, 3.616, 20.784], [-2.534, -0.018, 20.783], [-5.051, 2.889, 20.784]]}}], "notes_on_the_results": {"notes": ["at hole barriers under 0.59 eV the Fermi level is inside r²SCAN's own valence band, whose holes may hold the barrier up", "the search could add or remove atoms at the chemical potentials given, as if from a reservoir, and the interface energy includes what that gained; had the two crystals been their only source, with pure elements left over, the same cells would give 1.32 J/m², or less if those elements reacted in turn"]}, "run_times": ["structure search with the learned potential PET-MAD, 3 runs (199 to 252 atoms): 990 to 1,592 s each on 16 vCPUs (AMD EPYC, Intel Xeon).", "r²SCAN relaxation in our DFT code, 2 runs (199 atoms): 266 to 273 s each on 16 vCPUs (Intel Xeon).", "r²SCAN single point in our DFT code, 2 runs (199 atoms): 1,256 to 1,376 s each on 16 vCPUs (Intel Xeon)."]}